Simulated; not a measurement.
{"formula": "Li4HgCl6", "space_group": "Cm", "property": "relaxed structure and formation energy", "method": {"name": "r²SCAN+rVV10", "program": "dft", "known_error": "On layered crystals in our tests, it missed measured formation enthalpies by 0.08 eV per atom and volumes by 1.9% on average. Its competing phases and elements may have used any of our builds. Put on one zero, their energies agreed within 0.13 meV per atom in nine of ten, but about one magnetic run in fifty ended in another state."}, "notes": ["The values with spin–orbit coupling rest on a further run, with no atom moved. All the others leave it out.", "The hull is built from a list of measured and predicted phases of these elements, in the same method. Most of those were relaxed by a learned potential and then loosely by DFT, which in a few left the potential's cell as it was.", "A label such as Li1 counts that element's sites, in the structure's order.", "The formation energy is relative to bcc Li, solid Hg and Cl₂ molecules.", "Our list of phases has no other structure of this formula, so none was compared.", "The gap of a halide in r²SCAN+rVV10 is typically 25 to 35% too narrow, by our tests."], "values": {"formation_energy_eV_per_atom": -1.736, "energy_above_hull_meV_per_atom": 40, "cohesive_energy_eV_per_atom": 3.11, "band_gap_eV": 2.55, "gap_is_direct": false, "least_direct_gap_eV": 2.97, "density_g_per_cm3": 3.45, "volume_Å3_per_atom": 19.31, "magnetic_order": "none", "formation_energy_with_spin_orbit_eV_per_atom": -1.733, "band_gap_with_spin_orbit_eV": 2.49, "least_direct_gap_with_spin_orbit_eV": 2.94, "dimensions_of_bonding": 3, "is_polar": true, "nearest_neighbours_Å": {"Li–Cl": 2.43, "Hg–Cl": 2.54}, "neighbours": {"Li1, Li3 and Li4": "6 Cl at 2.44 to 2.86 Å [LiCl₆ octahedron, uneven bonds, angles 80 to 97°]", "Li2": "6 Cl at 2.43 to 2.64 Å [LiCl₆ octahedron, angles 87 to 93°]", "Hg": "6 Cl at 2.54 to 2.79 Å [HgCl₆ octahedron, uneven bonds, angles 86 to 93°]", "Cl1": "5 Li at 2.43 to 2.64 Å", "Cl2": "3 Li (1 at 2.50, 1 at 2.66 and 1 at 2.86 Å) and 2 Hg at 2.64 Å", "Cl3 and Cl4": "4 Li at 2.55 to 2.65 Å and 1 Hg at 2.60 to 2.65 Å", "Cl5": "3 Li (2 at 2.49 and 1 at 2.56 Å) and 1 Hg at 2.54 Å", "Cl6": "5 Li (1 at 2.61, 3 at 2.64 and 1 at 2.65 Å) and 1 Hg at 2.79 Å"}, "shortest_distances_of_other_pairs_Å": {"Li–Li": 3.38, "Li–Hg": 3.54}, "lowest_mixture_of_other_formulas": [{"formula": "LiCl", "space_group": "Fm-3m", "share_of_atoms": 0.727, "formation_energy_eV_per_atom": -2.126, "structure_is_from": "the Materials Project"}, {"formula": "HgCl2", "space_group": "Pnma", "share_of_atoms": 0.273, "formation_energy_eV_per_atom": -0.845, "structure_is_from": "the Materials Project"}], "energy_above_that_mixture_meV_per_atom": 40}, "structure": {"cell": {"a": 11.666, "b": 5.273, "c": 7.34, "beta": 109.81}, "sites": [["Li", "2a", 0, 0, 0], ["Li", "2a", 0.0109, 0, 0.4659], ["Li", "2a", 0.3372, 0, 0.6229], ["Li", "2a", 0.6716, 0, 0.3046], ["Hg", "2a", 0.6725, 0, 0.8235], ["Cl", "2a", 0.1651, 0, 0.3122], ["Cl", "2a", 0.1695, 0, 0.7952], ["Cl", "2a", 0.4981, 0, 0.9788], ["Cl", "2a", 0.508, 0, 0.4798], ["Cl", "2a", 0.8394, 0, 0.1525], ["Cl", "2a", 0.8464, 0, 0.6392]], "relaxed_in": "r²SCAN+rVV10", "before_relaxation": {"source": "a calculated one from the Alexandria database", "space_group": "Cc", "cell": {"a": 12.453, "b": 7.136, "c": 13.215, "beta": 106.04}, "sites": [["Li", "4a", 0, 0.0821, 0], ["Li", "4a", 0.0455, 0.2509, 0.7394], ["Li", "4a", 0.1344, 0.4113, 0.4987], ["Li", "4a", 0.2897, 0.3455, 0.8833], ["Hg", "4a", 0.2325, 0.2251, 0.2415], ["Cl", "4a", 0.0422, 0.0774, 0.1887], ["Cl", "4a", 0.1198, 0.2728, 0.9293], ["Cl", "4a", 0.1981, 0.4081, 0.6924], ["Cl", "4a", 0.2991, 0.3205, 0.4405], ["Cl", "4a", 0.3777, 0.0875, 0.1741], ["Cl", "4a", 0.477, 0.2743, 0.9419]]}}, "notes_on_the_results": {"notes": ["DFT reaches this structure both by itself and after a learned potential has taken the relaxation's first steps. No distortion of lower symmetry was looked for, except any that an order of spins or orbitals brings, so the crystal may be unstable against one.", "The crystal's relaxation began in space group Cc with 22 atoms in the primitive cell, and ended within 0.03 Å of the higher symmetry of space group Cm.", "Through its 6 Cl, each Li shares edges with 6 to 8 Li and 2 to 3 Hg, and corners with 2 to 6 Li (Li–Cl–Li 172 to 179°) and 0 to 2 Hg. Through its 6 Cl, Hg shares edges with 10 Li, and corners with 2 Li and 2 Hg (Hg–Cl–Hg 171°).", "No moments survive from a start with parallel spins.", "The band gap is indirect, from a point near k = (0, 0.46, 0.49) to Γ. The least direct gap lies at Γ. Here k is in the reciprocal axes of the conventional cell."]}, "run_times": {"relaxation_and_ground_state": ["The learned potential PET-MAD, first guess at the structure, which DFT may not use (22 atoms): 21 s on 4 vCPUs (AMD EPYC).", "r²SCAN+rVV10 single point, 3 runs: from 9 s (11 atoms, 200 k-points) to 21 s (22 atoms, 24 k-points, spin-polarised) on 16 vCPUs (Intel Xeon), summing to 47 s.", "r²SCAN+rVV10 single point, 2 runs (11 atoms): 10 s (30 k-points) and 21 s (48 k-points, spin-polarised) on 4 vCPUs (Intel Xeon).", "r²SCAN+rVV10 relaxation, 6 runs: from 6 s (11 atoms, 48 k-points, 2 steps) to 21 s (22 atoms, 108 k-points, 2 steps) on 16 vCPUs (Intel Xeon), summing to 92 s.", "r²SCAN+rVV10 single point with band energies, 2 runs (11 atoms, 48 k-points): 5 s (bands at 53 k-points) and 8 s (bands at 89 k-points) on 16 vCPUs (Intel Xeon).", "r²SCAN+rVV10 single point with band energies, 2 runs (11 atoms, 48 k-points): 16 s (bands at 15 k-points) and 20 s (bands at 25 k-points) on 4 vCPUs (Intel Xeon).", "r²SCAN+rVV10+SOC single point with band energies (11 atoms, 30 k-points, bands at 11 k-points): 14 s on 16 vCPUs (Intel Xeon).", "Together these used 50 vCPU-minutes."]}}